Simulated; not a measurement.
{"formula": "SbF3", "space_group": "Ama2", "property": "effective masses", "method": {"name": "r²SCAN+rVV10 without spin–orbit coupling or phonons, as the bare bands' conductivity masses, averaged over each edge's carriers at 300 K", "program": "The DFT code and BoltzTraP2 26.3.1", "known_error": "In our tests against HSE06 with spin–orbit coupling, r²SCAN's mean masses were 8% off for the electrons of 12 semiconductors and 13% off for the holes of nine, which were mostly too light."}, "notes": ["A carrier's mass is the harmonic mean over directions.", "The distance to the next band is the least at one k-point, among the states within 0.1 eV of the edge.", "Spin–orbit coupling on its heavy atoms can change the masses markedly.", "Coordinates of k are in the reciprocal axes of the conventional cell.", "The remaining notes are on the crystal's structure and ground state.", "The gap of a halide in r²SCAN+rVV10 is typically 25 to 35% too narrow, by our tests."], "values": {"electron_mass_mₑ": 1.6, "electron_masses_by_direction_mₑ": {"along c": 1.4, "along a": 1.6, "along b": 1.9}, "electron_density_of_states_mass_mₑ": 1.7, "effective_density_of_conduction_states_at_300_K_per_cm3": 5.6e+19, "conduction_bottom_at": "Γ", "distance_to_the_next_conduction_band_eV": 1.38, "hole_mass_mₑ": 2.7, "hole_masses_by_direction_mₑ": {"along b": 2.3, "along c": 2.3, "along a": 4.0}, "hole_density_of_states_mass_mₑ": 3.8, "effective_density_of_valence_states_at_300_K_per_cm3": 1.9e+20, "valence_top_at": "near k = (0.08, 1, 0)", "distance_to_the_next_valence_band_eV": 0.26}, "structure": {"cell": {"a": 7.207, "b": 7.296, "c": 4.722}, "sites": [["Sb", "4b", 0.25, 0.2061, 0], ["F", "4b", 0.25, 0.4616, 0.1397], ["F", "8c", 0.0715, 0.2945, 0.7154]], "relaxed_in": "r²SCAN+rVV10", "starting_structure": "a measured one from the Crystallography Open Database"}, "ground_state": {"method": "r²SCAN+rVV10", "program": "dft", "energy_above_hull_meV_per_atom": 0, "magnetic_order": "none"}, "notes_on_the_results": {"notes": ["The remaining notes are on the crystal's structure and ground state.", "Its volume ends 7% smaller than in the measured structure from which it began. The calculation leaves out thermal and zero-point expansion."]}, "run_times": {"this_property": ["r²SCAN+rVV10 single point with band energies, 3 runs (8 atoms, 96 k-points): from 8 s (bands at 1 k-point) to 13 s (bands at 78 k-points) on 4 vCPUs (AMD EPYC), summing to 33 s.", "r²SCAN+rVV10 single point with band energies, 4 runs (8 atoms, 96 k-points): from 8 s (bands at 289 k-points) to 12 s (bands at 320 k-points) on 16 vCPUs (AMD EPYC), summing to 40 s.", "BoltzTraP2, band interpolation and Boltzmann transport (8 atoms, 4 bands, 629 irreducible k-points): 34 s on 4 vCPUs (AMD EPYC).", "Together these used 15 vCPU-minutes."]}}